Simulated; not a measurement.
{"formula": "La2RhAl7", "space_group": "P-4m2", "property": "plasma frequency and Fermi velocity", "method": {"name": "r²SCAN", "program": "The DFT code and BoltzTraP2 26.3.1", "known_error": "In our tests on 28 metals, its plasma frequencies missed the measured ones by 13% in the median and were mostly too high, most of all in the magnets Fe and FeSn, at 1.7 and 2.6 times the measured."}, "notes": ["BoltzTraP2 interpolated the bands from 252 irreducible k-points. The sums over the Fermi surface are at 300 K, without spin–orbit coupling. The plasma frequency is Drude's, unscreened. All electrons are taken to have one mean free path λ, which isn't calculated. Correlations that make electrons heavier are left out."], "values": {"plasma_frequency_eV": 2.77, "rms_fermi_velocity_1e5_m_per_s": 4.25, "resistivity_times_mean_free_path_1e-16_ohm_m2": 29.1, "lowest_plasma_frequency_eV": 1.99, "highest_plasma_frequency_eV": 3.09, "resistivity_times_mean_free_path_along_best_axis_1e-16_ohm_m2": 23.6, "resistivity_times_mean_free_path_along_worst_axis_1e-16_ohm_m2": 54.3}, "structure": {"cell": {"a": 4.29, "c": 11.091}, "sites": [["La", "2g", 0, 0.5, 0.2494], ["Rh", "1a", 0, 0, 0], ["Al", "1b", 0.5, 0.5, 0], ["Al", "1c", 0.5, 0.5, 0.5], ["Al", "1d", 0, 0, 0.5], ["Al", "2g", 0, 0.5, 0.6419], ["Al", "2g", 0, 0.5, 0.8776]], "relaxed_in": "r²SCAN", "starting_structure": "a calculated one from the Alexandria database"}, "ground_state": {"method": "r²SCAN", "program": "dft", "energy_above_hull_meV_per_atom": 97, "magnetic_order": "none"}, "notes_on_the_results": {"notes": ["The plasma frequency is 3.09 eV in the ab plane and 1.99 along c, with a root mean square of 2.77. On their own k-mesh, these sums have 0.33 states per eV and atom at the Fermi level.", "The resistivity times λ is 23.6 × 10⁻¹⁶ Ω m² in the ab plane and 54.3 along c, with a harmonic mean of 29.1."]}, "run_times": {"this_property": ["r²SCAN single point with band energies (10 atoms, 256 k-points, bands at 50 k-points): 31 s on 4 vCPUs (Intel Xeon).", "r²SCAN single point with band energies, 4 runs (10 atoms, 256 k-points): from 13 s (bands at 252 k-points) to 20 s (bands at 320 k-points) on 16 vCPUs (Intel Xeon), summing to 66 s.", "BoltzTraP2, band interpolation and Boltzmann transport, 3 runs (10 atoms, 6 bands): from 3 s (50 irreducible k-points) to 4 s (252 irreducible k-points) on 4 vCPUs (AMD EPYC), summing to 10 s.", "Together these used 20 vCPU-minutes."]}}